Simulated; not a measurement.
{"material": "Ag(111) on HfO₂(111) (baddeleyite structure)", "family": "metal films on oxides and halides", "design": {"metal": "Ag(111)", "substrate": "HfO2(111)"}, "interface": "Ag(111) on HfO₂(111) (baddeleyite structure)", "metal_structure": "fcc", "model": "A clean film on a clean face, at 0 K. It is strained to a common cell with at least six of its atoms to a layer, and never to a smaller one or a multiple of that, even where the two lattices match, so it usually meets the face at many different sites. The work of adhesion is the work to part them, or twice the metal's surface energy if that is less. The contact angle follows from it by the Young–Dupré equation.", "method": "r²SCAN+rVV10 with PAW at 450 eV, in the DFT code. The learned potential PET-MAD searched for the face's reconstruction and the film's placing, and DFT relaxed the lowest that it found, with the ceramic's lower half held and the film's outer layers rigid. There is no dipole correction. Each material's crystal and surface energy, and an insulator's band edges, were calculated once beforehand, and aren't among this design's timed runs.", "check_against_measurements": {"summary": "The work of adhesion was compared with published wetting, mostly read at second hand (Harding 1970, Ogino 1973, Li 1992, Gladkikh 2015, and others). Nearly all is of liquid drops, whose works were divided by 0.78, the median ratio of the liquids' measured tensions to the calculated surface energies. On 46 pairs, changes were 0.73 J/m² off, against 0.84 for predicting none, but changes of substrate alone were no better than predicting none, and Fe, Co and Ni on silica came out about 1 J/m² too low. So the least change is supported only for a change of metal. A single contact angle, fitted to all pairs, does better, at 0.60. Pairs that reacted in the laboratory were left out, though some are allowed here, such as Ti on MgO. The angle was not scored, and the height and the barrier are unchecked. Three pairs that were found later, on Y₂O₃ and BaTiO₃, were missed by 0.4 to 0.6 J/m², and leave those figures nearly as they are. Only 16 of the listed crystals were compared, so the rest are unchecked, as are films of Sb, Bi and compounds.", "properties": {"work of adhesion": {"bar": "missed, with an error in a change of 0.73 J/m² where at most 0.45 was allowed, and 73% of signs right where 80% were needed", "least_change_taken_as_resolved": "0.8 J/m²"}}, "failed": {"a work of adhesion's change between two substrates": "an error in a change of 0.68 J/m², against a bar of 0.45 and 0.60 for predicting no change"}}, "work_of_adhesion_J_per_m2": 0.69, "work_to_part_J_per_m2": 0.69, "work_to_part_before_sides_relax_J_per_m2": 0.74, "work_to_part_by_PET_MAD_J_per_m2": 0.35, "contact_angle_degrees": 116, "metal_surface_energy_J_per_m2": 1.24, "ceramic_surface_energy_mean_of_both_faces_J_per_m2": 1.7, "first_layer_above_highest_ceramic_atom_angstrom": 2.21, "first_layer_to_nearest_ceramic_atom": {"Ag–O": {"least_angstrom": 2.32, "mean_angstrom": 2.9}, "Ag–Hf": {"least_angstrom": 3.44, "mean_angstrom": 3.57}}, "area_angstrom2": 48.7, "film_principal_strains": [0.0357, -0.066], "angle_as_laid_between_film_shortest_in_plane_bond_and_face_shortest_repeat_degrees": 19.7, "k_mesh": [4, 4, 1], "electron_barrier_with_HSE06_edges_eV": 1.8, "ceramic_HSE06_gap_on_its_mesh_eV": 5.71, "barrier_range_over_the_middle_atoms_eV": 0.93, "barrier_definition": "The bulk's HSE06 conduction edge, lined up on the electrostatic potential at the slab's middle atoms, less the slab's r²SCAN+rVV10 Fermi level. The range is the span of those atoms' line-ups. That span is between single sites of a thin, relaxed slab, and isn't the mean's error. In 101 test designs the innermost atoms alone moved the mean by at most about 0.25 eV.", "bulk_HSE06_and_r2SCAN_edges_seconds_on_16_CPUs": 60, "structure_relaxed_by_PET_MAD": {"cell_angstrom": [[7.267, 0.0, 0.0], [-3.101, 6.702, 0.0], [0.0, 0.0, 28.276]], "elements": ["O", "O", "O", "O", "Hf", "Hf", "Hf", "Hf", "O", "O", "O", "O", "O", "O", "O", "O", "Hf", "Hf", "Hf", "Hf", "O", "O", "O", "O", "O", "O", "O", "O", "Hf", "Hf", "Hf", "Hf", "O", "O", "O", "O", "Ag", "Ag", "Ag", "Ag", "Ag", "Ag", "Ag", "Ag", "Ag", "Ag", "Ag", "Ag", "Ag", "Ag", "Ag", "Ag", "Ag", "Ag", "Ag", "Ag", "Ag", "Ag", "Ag", "Ag", "Ag", "Ag", "Ag", "Ag"], "positions_angstrom": [[3.306, 3.54, 5.5], [-1.061, 2.864, 5.762], [1.013, 5.406, 5.832], [-2.454, 6.222, 6.024], [2.962, 5.24, 6.432], [-0.739, 4.831, 6.506], [4.325, 2.302, 6.684], [0.366, 1.568, 6.77], [5.73, 0.674, 7.08], [2.417, 1.566, 7.152], [4.611, 4.088, 7.614], [0.294, 3.426, 7.744], [-0.493, 5.786, 8.302], [2.439, 5.121, 8.471], [0.431, 0.906, 8.705], [4.34, 1.838, 8.887], [2.438, 0.87, 9.251], [5.83, 0.379, 9.336], [0.58, 4.411, 9.484], [3.99, 3.92, 9.61], [2.132, 2.948, 9.967], [-1.271, 3.88, 10.176], [0.877, 6.356, 10.368], [3.808, 5.714, 10.544], [6.116, 1.36, 11.127], [1.816, 0.72, 11.245], [4.007, 3.254, 11.742], [0.709, 4.105, 11.792], [-1.213, 3.2, 12.109], [2.12, 2.528, 12.14], [4.088, 6.654, 12.328], [0.363, 6.222, 12.386], [-1.482, 5.285, 12.773], [2.314, 6.083, 13.028], [0.25, 1.909, 13.104], [3.148, 1.241, 13.352], [3.262, 8.794, 15.568], [0.56, 7.835, 15.621], [5.135, 6.833, 15.708], [1.324, 10.682, 15.582], [5.918, 9.772, 15.66], [-0.626, 12.584, 15.516], [3.963, 11.631, 15.629], [4.897, 8.488, 18.044], [2.233, 7.52, 17.95], [6.831, 6.579, 18.028], [2.973, 10.392, 18.028], [0.308, 9.435, 18.027], [1.038, 12.298, 18.034], [5.652, 11.373, 18.013], [6.567, 8.185, 20.423], [3.896, 7.227, 20.423], [1.225, 6.27, 20.423], [4.643, 10.099, 20.423], [1.972, 9.142, 20.423], [2.719, 12.014, 20.423], [0.048, 11.057, 20.423], [3.504, 8.823, 22.776], [0.832, 7.865, 22.776], [5.428, 6.908, 22.776], [1.58, 10.738, 22.776], [6.175, 9.78, 22.776], [-0.345, 12.652, 22.776], [4.251, 11.695, 22.776]]}, "structure_relaxed_by_DFT": {"cell_angstrom": [[7.267, 0.0, 0.0], [-3.101, 6.702, 0.0], [0.0, 0.0, 28.276]], "elements": ["O", "O", "O", "O", "Hf", "Hf", "Hf", "Hf", "O", "O", "O", "O", "O", "O", "O", "O", "Hf", "Hf", "Hf", "Hf", "O", "O", "O", "O", "O", "O", "O", "O", "Hf", "Hf", "Hf", "Hf", "O", "O", "O", "O", "Ag", "Ag", "Ag", "Ag", "Ag", "Ag", "Ag", "Ag", "Ag", "Ag", "Ag", "Ag", "Ag", "Ag", "Ag", "Ag", "Ag", "Ag", "Ag", "Ag", "Ag", "Ag", "Ag", "Ag", "Ag", "Ag", "Ag", "Ag"], "positions_angstrom": [[3.306, 3.54, 5.5], [-1.061, 2.864, 5.762], [1.013, 5.406, 5.832], [-2.454, 6.222, 6.024], [2.962, 5.24, 6.432], [-0.739, 4.831, 6.506], [4.325, 2.302, 6.684], [0.366, 1.568, 6.77], [5.73, 0.674, 7.08], [2.417, 1.566, 7.152], [4.611, 4.088, 7.614], [0.294, 3.426, 7.744], [-0.493, 5.786, 8.302], [2.439, 5.121, 8.471], [0.431, 0.906, 8.705], [4.34, 1.838, 8.887], [2.438, 0.87, 9.251], [5.83, 0.379, 9.336], [0.58, 4.411, 9.484], [3.994, 3.914, 9.629], [2.126, 2.949, 9.952], [-1.272, 3.876, 10.15], [0.876, 6.356, 10.355], [3.811, 5.71, 10.525], [6.134, 1.367, 11.093], [1.826, 0.723, 11.224], [4.014, 3.221, 11.705], [0.698, 4.092, 11.755], [-1.207, 3.192, 12.109], [2.12, 2.523, 12.151], [4.101, 6.646, 12.32], [0.359, 6.203, 12.386], [-1.507, 5.274, 12.718], [2.32, 6.082, 12.963], [0.252, 1.894, 13.074], [3.149, 1.22, 13.319], [3.268, 8.802, 15.502], [0.572, 7.843, 15.573], [5.145, 6.838, 15.618], [1.335, 10.69, 15.507], [5.928, 9.779, 15.561], [-0.615, 12.586, 15.44], [3.981, 11.642, 15.535], [4.914, 8.491, 17.92], [2.248, 7.518, 17.859], [6.838, 6.572, 17.916], [2.984, 10.392, 17.917], [0.316, 9.438, 17.917], [1.047, 12.294, 17.915], [5.658, 11.368, 17.902], [6.553, 8.192, 20.273], [3.881, 7.234, 20.273], [1.21, 6.277, 20.273], [4.628, 10.106, 20.273], [1.957, 9.149, 20.273], [2.704, 12.021, 20.273], [0.033, 11.064, 20.273], [3.489, 8.83, 22.626], [0.818, 7.872, 22.626], [5.413, 6.915, 22.626], [1.565, 10.745, 22.626], [6.16, 9.787, 22.626], [-0.359, 12.66, 22.626], [4.236, 11.702, 22.626]]}, "run_times": ["search of a film's placings with PET-MAD (64 atoms): 50 s on 16 vCPUs (AMD EPYC).", "r²SCAN+rVV10 relaxation of a slab, 5 runs (28 to 64 atoms): 42 to 140 s each on 16 vCPUs (AMD EPYC).", "r²SCAN+rVV10 levels of a slab (64 atoms): 53 s on 16 vCPUs (AMD EPYC)."]}